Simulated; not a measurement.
{"formula": "Cu2RuO5", "space_group": "P4mm", "property": "band gap", "method": {"name": "HSE06, without phonons or spin–orbit coupling", "program": "dft", "known_error": "In our tests on nine magnetic oxides of copper, HSE06's gap was always wider than the measured one, by 1.4 eV on average."}, "notes": ["Excitations within a partly filled d shell can absorb light far below this gap.", "The remaining notes are on the crystal's structure and ground state.", "r²SCAN binds monovalent Cu in oxides too weakly against divalent Cu and the metal, by about 0.1 eV for each Cu atom in our test against measurement. So it makes Cu₂O unstable against CuO and Cu, though the real one is stable.", "r²SCAN+rVV10 can choose the wrong magnetic order, or give one to a crystal that really has none."], "values": {"band_gap_eV": 3.17, "gap_type": "direct", "valence_top_at": "R", "conduction_bottom_at": "R", "least_direct_gap_eV": 3.17, "sizes_of_the_largest_moments_within_atomic_spheres_μB": {"Cu": 0.71}}, "structure": {"cell": {"a": 5.375, "c": 4.867}, "sites": [["Cu", "2c", 0.5, 0, 0], ["Ru", "1a", 0, 0, 0.1896], ["O", "1a", 0, 0, 0.5296], ["O", "4d", 0.2285, 0.2285, 0.0364]], "relaxed_in": "r²SCAN+rVV10", "starting_structure": "a calculated one from the Alexandria database"}, "ground_state": {"method": "r²SCAN+rVV10", "program": "dft", "energy_above_hull_meV_per_atom": 179, "band_gap_eV": 0.67, "magnetic_order": "antiferromagnetic"}, "notes_on_the_results": {"notes": ["The remaining notes are on the crystal's structure and ground state.", "The crystal's relaxation began in space group Cm with 8 atoms in the primitive cell, and ended within 0.03 Å of the higher symmetry of space group P4mm."]}, "run_times": {"this_property": ["HSE06 single point with band energies (8 atoms, 54 k-points, bands at 7 k-points, spin-polarised): 32 s on 16 vCPUs (AMD EPYC)."]}}